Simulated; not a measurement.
{"formula": "Co2TiSn", "space_group": "Fm-3m", "property": "Raman spectrum", "method": {"name": "harmonic modes at Γ, from force constants by displacements in r²SCAN", "program": "The DFT code, with our own scripts for the modes and their symmetries", "known_error": "In our tests on 8 metals, half of 23 measured Raman lines were met within 2.1%, but three were 13 to 15% off."}, "notes": ["The lines' areas aren't calculated.", "Scattering by magnons is left out.", "The k-points can move a metal's low modes far: in our tests a denser mesh raised one by half in one metal, and made a large imaginary one real in another.", "The values leave out spin–orbit coupling.", "The remaining notes are on the crystal's structure and ground state.", "r²SCAN can give a metal moments that are too large, or that the real one lacks, and can choose the wrong order."], "caution": "Some of these results are doubtful; see the notes after them.", "values": {"lines_allowed_by_symmetry": 1, "strongest_line_cm-1": 211, "strongest_line_percent_of_area": null, "strongest_line_efficiency_1e-9_per_cm_per_sr": null, "total_efficiency_1e-9_per_cm_per_sr": null, "lines": [{"frequency_cm-1": 211, "symmetry": "T2g", "kinetic_energy_and_motion": "Co 100%"}], "optical_modes_by_where_symmetry_allows_them": {"Raman": "T2g", "infrared": "2T1u"}}, "structure": {"cell": {"a": 6.056}, "sites": [["Co", "8c", 0.25, 0.25, 0.25], ["Ti", "4a", 0, 0, 0], ["Sn", "4b", 0.5, 0.5, 0.5]], "relaxed_in": "r²SCAN", "starting_structure": "a measured one from the Crystallography Open Database"}, "ground_state": {"method": "r²SCAN", "program": "dft", "energy_above_hull_meV_per_atom": 0, "magnetic_order": "ferromagnetic"}, "notes_on_the_results": {"notes": ["In r²SCAN the crystal has no gap, so any laser would be in resonance.", "A separate calculation of its harmonic spectrum, by frozen waves, found no imaginary mode at its own wavevectors."]}, "run_times": {"this_property": ["r²SCAN finite-difference Γ-point phonons with their ground state (4 atoms, 15×15×15 k-mesh, spin-polarised): 65 s on 16 vCPUs (AMD EPYC)."]}}